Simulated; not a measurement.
{"formula": "TiP2", "space_group": "Pnma", "property": "optical response and colour of a metal", "method": {"name": "r²SCAN", "program": "dft", "known_error": "In our tests on 21 metals, its reflectance near 633 nm missed the measured one by 4 percentage points in the median, but by 19 to 28 in copper, TiN and AuAl₂, and in an earlier test by 38 in VN."}, "notes": ["The spectrum is that of independent particles, without local fields or spin–orbit coupling. The free electrons' damping isn't calculated, but taken as 0.1 eV. The transitions between bands are smeared by 0.1 eV, and their lifetimes, which would smooth peaks and dips, are left out.", "A reflectance is a flat surface's at normal incidence, and the colour is that of its mirror reflection in daylight. They and ε are means over polarisations. The film is free-standing and has that mean ε, and the sunlight is AM1.5G. The sphere is far smaller than the wavelength, and a value for a range is a mean over photon energy.", "The lowest plasmon is taken as the first energy at which ε₁ rises through zero with an ε₂ under 2, or under 5 if that zero is sharp. The strongest peak of energy loss can lie far higher. Over 8 eV ε₁ often grazes zero, so the plasmon can be many eV wide, and another zero could have counted. Its energy hasn't been tested against measurement."], "values": {"unscreened_plasma_energy_of_free_electrons_eV": 2.28, "least_unscreened_plasma_energy_over_polarisations_eV": 1.71, "polarisation_of_plasmon_and_onset": "along b", "lowest_plasmon_eV": 20.56, "interband_onset_eV": null, "reflectance_percent": {"450 nm": 52, "550 nm": 52, "633 nm": 50, "650 nm": 49}, "permittivity_at_633_nm": {"ε1": 18, "ε2": 20}, "interband_ε2": {"0.5 eV": 40, "0.75 eV": 26, "1 eV": 20, "1.25 eV": 21, "1.5 eV": 21, "2 eV": 20, "3 eV": 25, "5 eV": 18}, "colour_CIELAB": {"L*": 77, "a*": -2, "b*": -1, "C*": 2}, "sunlight_absorbed_by_an_opaque_piece_percent": 48, "daylight_through_a_10_nm_film_percent": 17, "width_of_hyperbolic_range_eV": 0.0, "absorption_of_a_small_sphere_in_water_um2_per_um3": {"400 to 700 nm": 7.1, "700 to 1350 nm": 3.3}, "mean_interband_ε2_from_800_to_2500_nm": 24}, "structure": {"cell": {"a": 6.158, "b": 3.35, "c": 8.267}, "sites": [["Ti", "4c", 0.2328, 0.25, 0.166], ["P", "4c", 0.0883, 0.25, 0.8624], ["P", "4c", 0.1208, 0.25, 0.46]], "relaxed_in": "r²SCAN", "starting_structure": "a calculated one from the Materials Project"}, "ground_state": {"method": "r²SCAN", "program": "dft", "energy_above_hull_meV_per_atom": 0, "magnetic_order": "none"}, "notes_on_the_results": {"notes": ["The DFT code found the electrons' ground state again for the spectrum, with its own PAW datasets, at the structure that an earlier build had relaxed. The spectrum's ε₁ includes, at each photon energy, the part from the empty bands above those that are summed, and from the atoms' cores where their datasets allow that.", "The free electrons' plasma energy is 2.28 eV (2.5 along a, 2.6 along b and 1.7 along c). The plasmon is given for light polarised along b, where the crystal conducts best. That polarisation's ε₁ first rises through zero at 0.33 eV, but with an ε₂ of 74 that is too damped to count as a plasmon. The lowest zero that is sharp, or has little loss, is the plasmon at 20.56 eV.", "Up to 8 eV, the mean ε₂ of the transitions between bands has a local peak of 25 at 3.2 eV. For light polarised along b, the ε₂ of the transitions between bands is already over 1 at 0.3 eV, the lowest energy that is looked at, so no onset is given. A clear window, in which it stays under 1 just above the plasmon, is looked for only where the plasmon lies under 5 eV.", "At 633 nm, depending on the polarisation, it reflects 53% along a, 46% along b and 50% along c, a contrast of 7 points.", "The absorption of a small sphere of it in water has no strong, clear peak between 0.5 and 5 eV, but rises to 29 μm² per μm³ by 5 eV. The sphere's plasmon needs ε₁ near −3.5 and a small ε₂.", "From 3.63 eV to 4.47 eV, ε₁ is negative for one polarisation and positive for another, and that is the widest of several such stretches. But to count as hyperbolic it has to be larger in size than ε₂ in both, and no such range is 0.05 eV wide. Within that stretch it comes nearest at 4.21 eV, where ε is 2.3 + 21i along a, −2.3 + 22i along b and 2.0 + 19i along c."]}, "run_times": {"this_property": ["r²SCAN single point with independent-particle optics (12 atoms, 360 k-points, 74 empty bands, k·p interpolation between 180 of the k-points): 35 s on 16 vCPUs (Intel Xeon)."]}}